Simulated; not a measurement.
{"series": "On the (111) face of a bixbyite oxide, a metal atom takes 3 CH₃COO", "what_changes": "the compound", "about": "These values are gathered from the members' own records, and the series may have further members that aren't given here. A pair of members is compared in the methods that have both. The methods disagree on it if two put it in opposite orders, each by more than any stated margin, and it's otherwise too close to tell if one is within that margin. Signs are counted likewise. A percentage is null where the mean size is within the margin. Agreement between methods doesn't show that they're right.", "quantities": [{"quantity": "the energy to take up the last ligand from its acid, in eV", "methods_and_checks": ["A model of a step in thermal atomic layer etching. Materials and reagents are varied systematically, so this pair needn't be a known or workable etch. Each value is the energy of its equation's right side less the left, so a large positive one is a very unfavourable step. What isn't in square brackets is a gas. Each gas is the one written molecule, though some would condense or form dimers, as those of Al and Ga do strongly. Plane-wave PAW DFT, with no zero-point terms. Learned potentials proposed the structures, r²SCAN+rVV10 converged them, and any other method is a single point on those. RPBE has no dispersion term, so can put a state that dispersion binds, as it does a large adsorbed molecule, far too high. This sort missed our check against whether acetylacetone etches oxide powders continuously, a little or not at all, which tests only an order. Over 9 cases, the energy of an atom's whole removal from one flat face in r²SCAN+rVV10 put 7 of 20 like pairs (35%) in the measured order, where the mark was 75% and chance gives 50%. So these energies alone don't tell which oxides an acid etches. No other acid was tested. Split afterwards, 4 of 6 pairs of one valence were right, but only 3 of the other 14. The likely reason is that these energies lack the entropy of the gas that is used up, and so favour a metal that takes more ligands. With two or more ligands on the atom, one search alone can miss a far lower form. "], "members": [{"member": "In₂O₃", "note": "[In with 2 CH₃COO, 2 H] + CH₃COOH → [In with 3 CH₃COO, 3 H]. With 2 CH₃COO, 1 of the surface's own O has changed site. That state's energy includes this, on which the methods can differ much. With 3 CH₃COO, 2 of the surface's own O have changed site. That state's energy includes this, on which the methods can differ much. By a learned potential, the surface with 3 CH₃COO on its In atom and 3 H on its O atoms is metastable by about 1.0 eV.", "r²SCAN+rVV10": -1.34, "HSE06-D3(BJ)": -1.17, "rev-vdW-DF2": -0.94, "RPBE": 0.06, "ωB97M-V": -1.37}, {"member": "Sc₂O₃", "note": "[Sc with 2 CH₃COO, 2 H] + CH₃COOH → [Sc with 3 CH₃COO, 3 H]. With 2 CH₃COO, 1 of the surface's own O has changed site. That state's energy includes this, on which the methods can differ much. With 3 CH₃COO, 2 of the surface's own O have changed site. That state's energy includes this, on which the methods can differ much. By a learned potential, the surface with 3 CH₃COO on its Sc atom and 3 H on its O atoms is metastable by about 0.8 eV.", "r²SCAN+rVV10": -1.97, "HSE06-D3(BJ)": -1.79, "rev-vdW-DF2": -1.65, "RPBE": -0.47, "ωB97M-V": -2.03}, {"member": "Y₂O₃", "note": "No reliable value was found."}], "agreement": {"margin": 0.03, "all methods but RPBE": {"on_each_member's_sign": {"agree": 2, "disagree": 0}, "on_each_pair's_order": {"agree": 1, "disagree": 0}}, "all methods": {"on_each_member's_sign": {"agree": 1, "disagree": 1}, "on_each_pair's_order": {"agree": 1, "disagree": 0}}, "HSE06-D3(BJ) against r²SCAN+rVV10": {"on_each_member's_sign": {"agree": 2, "disagree": 0}, "on_each_pair's_order": {"agree": 1, "disagree": 0}, "mean_difference": 0.175, "mean_absolute_difference_as_percent_of_the_mean_size": 10.6, "mean_absolute_difference_in_changes_between_members_as_percent_of_their_mean_size": 1.6}, "rev-vdW-DF2 against r²SCAN+rVV10": {"on_each_member's_sign": {"agree": 2, "disagree": 0}, "on_each_pair's_order": {"agree": 1, "disagree": 0}, "mean_difference": 0.36, "mean_absolute_difference_as_percent_of_the_mean_size": 21.8, "mean_absolute_difference_in_changes_between_members_as_percent_of_their_mean_size": 12.7}, "ωB97M-V against r²SCAN+rVV10": {"on_each_member's_sign": {"agree": 2, "disagree": 0}, "on_each_pair's_order": {"agree": 1, "disagree": 0}, "mean_difference": -0.045, "mean_absolute_difference_as_percent_of_the_mean_size": 2.7, "mean_absolute_difference_in_changes_between_members_as_percent_of_their_mean_size": 4.8}, "RPBE against r²SCAN+rVV10": {"on_each_member's_sign": {"agree": 1, "disagree": 1}, "on_each_pair's_order": {"agree": 1, "disagree": 0}, "mean_difference": 1.45, "mean_absolute_difference_as_percent_of_the_mean_size": 87.6, "mean_absolute_difference_in_changes_between_members_as_percent_of_their_mean_size": 15.9}}}, {"quantity": "the energy for the atom to leave with its ligands, in eV", "methods_and_checks": ["A model of a step in thermal atomic layer etching. Materials and reagents are varied systematically, so this pair needn't be a known or workable etch. Each value is the energy of its equation's right side less the left, so a large positive one is a very unfavourable step. What isn't in square brackets is a gas. Each gas is the one written molecule, though some would condense or form dimers, as those of Al and Ga do strongly. Plane-wave PAW DFT, with no zero-point terms. Learned potentials proposed the structures, r²SCAN+rVV10 converged them, and any other method is a single point on those. RPBE has no dispersion term, so can put a state that dispersion binds, as it does a large adsorbed molecule, far too high. This sort missed our check against whether acetylacetone etches oxide powders continuously, a little or not at all, which tests only an order. Over 9 cases, the energy of an atom's whole removal from one flat face in r²SCAN+rVV10 put 7 of 20 like pairs (35%) in the measured order, where the mark was 75% and chance gives 50%. So these energies alone don't tell which oxides an acid etches. No other acid was tested. Split afterwards, 4 of 6 pairs of one valence were right, but only 3 of the other 14. The likely reason is that these energies lack the entropy of the gas that is used up, and so favour a metal that takes more ligands. With two or more ligands on the atom, one search alone can miss a far lower form. "], "members": [{"member": "In₂O₃", "note": "[In with 3 CH₃COO, 3 H] → [vacancy, 3 H] + In(CH₃COO)₃. With 3 CH₃COO, 2 of the surface's own O have changed site. That state's energy includes this, on which the methods can differ much. By a learned potential, the surface with 3 CH₃COO on its In atom and 3 H on its O atoms is metastable by about 1.0 eV.", "r²SCAN+rVV10": 4.4, "HSE06-D3(BJ)": 4.16, "rev-vdW-DF2": 3.32, "ωB97M-V": 4.66}, {"member": "Sc₂O₃", "note": "[Sc with 3 CH₃COO, 3 H] → [vacancy, 3 H] + Sc(CH₃COO)₃. With 3 CH₃COO, 2 of the surface's own O have changed site. That state's energy includes this, on which the methods can differ much. By a learned potential, the surface with 3 CH₃COO on its Sc atom and 3 H on its O atoms is metastable by about 0.8 eV.", "r²SCAN+rVV10": 5.72, "HSE06-D3(BJ)": 5.83, "rev-vdW-DF2": 4.99, "RPBE": 2.24, "ωB97M-V": 6.07}, {"member": "Y₂O₃", "note": "[Y with 3 CH₃COO, 3 H] → [vacancy, 3 H] + Y(CH₃COO)₃. With 3 CH₃COO, 2 of the surface's own O have changed site. That state's energy includes this, on which the methods can differ much. By a learned potential, the surface with 3 CH₃COO on its Y atom and 3 H on its O atoms is metastable by about 0.2 eV.", "r²SCAN+rVV10": 7.03, "HSE06-D3(BJ)": 6.99, "rev-vdW-DF2": 6.3, "RPBE": 3.65, "ωB97M-V": 7.39}]}, {"quantity": "the energy of the whole removal from this site, in eV", "methods_and_checks": ["A model of a step in thermal atomic layer etching. Materials and reagents are varied systematically, so this pair needn't be a known or workable etch. Each value is the energy of its equation's right side less the left, so a large positive one is a very unfavourable step. What isn't in square brackets is a gas. Each gas is the one written molecule, though some would condense or form dimers, as those of Al and Ga do strongly. Plane-wave PAW DFT, with no zero-point terms. Learned potentials proposed the structures, r²SCAN+rVV10 converged them, and any other method is a single point on those. RPBE has no dispersion term, so can put a state that dispersion binds, as it does a large adsorbed molecule, far too high. This sort missed our check against whether acetylacetone etches oxide powders continuously, a little or not at all, which tests only an order. Over 9 cases, the energy of an atom's whole removal from one flat face in r²SCAN+rVV10 put 7 of 20 like pairs (35%) in the measured order, where the mark was 75% and chance gives 50%. So these energies alone don't tell which oxides an acid etches. No other acid was tested. Split afterwards, 4 of 6 pairs of one valence were right, but only 3 of the other 14. The likely reason is that these energies lack the entropy of the gas that is used up, and so favour a metal that takes more ligands. With two or more ligands on the atom, one search alone can miss a far lower form. "], "members": [{"member": "In₂O₃", "note": "[surface] + 3 CH₃COOH → [vacancy, 3 H] + In(CH₃COO)₃.", "r²SCAN+rVV10": -1.02, "HSE06-D3(BJ)": -0.8, "rev-vdW-DF2": -0.84, "RPBE": -0.74, "ωB97M-V": -0.91}, {"member": "Sc₂O₃", "note": "[surface] + 3 CH₃COOH → [vacancy, 3 H] + Sc(CH₃COO)₃.", "r²SCAN+rVV10": -0.81, "HSE06-D3(BJ)": -0.52, "rev-vdW-DF2": -0.65, "RPBE": -0.67, "ωB97M-V": -0.71}, {"member": "Y₂O₃", "note": "[surface] + 3 CH₃COOH → [vacancy, 3 H] + Y(CH₃COO)₃.", "r²SCAN+rVV10": -1.03, "HSE06-D3(BJ)": -0.86, "rev-vdW-DF2": -0.9, "RPBE": -1.1, "ωB97M-V": -0.95}], "agreement": {"margin": 0.03, "all methods but RPBE": {"on_each_member's_sign": {"agree": 3, "disagree": 0}, "on_each_pair's_order": {"agree": 2, "disagree": 0, "too_close_to_tell": 1}}, "all methods": {"on_each_member's_sign": {"agree": 3, "disagree": 0}, "on_each_pair's_order": {"agree": 2, "disagree": 0, "too_close_to_tell": 1}}, "HSE06-D3(BJ) against r²SCAN+rVV10": {"on_each_member's_sign": {"agree": 3, "disagree": 0}, "on_each_pair's_order": {"agree": 2, "disagree": 0, "too_close_to_tell": 1}, "mean_difference": 0.227, "mean_absolute_difference_as_percent_of_the_mean_size": 23.8, "mean_absolute_difference_in_changes_between_members_as_percent_of_their_mean_size": 54.5}, "rev-vdW-DF2 against r²SCAN+rVV10": {"on_each_member's_sign": {"agree": 3, "disagree": 0}, "on_each_pair's_order": {"agree": 2, "disagree": 0, "too_close_to_tell": 1}, "mean_difference": 0.157, "mean_absolute_difference_as_percent_of_the_mean_size": 16.4, "mean_absolute_difference_in_changes_between_members_as_percent_of_their_mean_size": 22.7}, "ωB97M-V against r²SCAN+rVV10": {"on_each_member's_sign": {"agree": 3, "disagree": 0}, "on_each_pair's_order": {"agree": 2, "disagree": 0, "too_close_to_tell": 1}, "mean_difference": 0.0967, "mean_absolute_difference_as_percent_of_the_mean_size": 10.1, "mean_absolute_difference_in_changes_between_members_as_percent_of_their_mean_size": 13.6}, "RPBE against r²SCAN+rVV10": {"on_each_member's_sign": {"agree": 3, "disagree": 0}, "on_each_pair's_order": {"agree": 2, "disagree": 0, "too_close_to_tell": 1}, "mean_difference": 0.117, "mean_absolute_difference_as_percent_of_the_mean_size": 17.1, "mean_absolute_difference_in_changes_between_members_as_percent_of_their_mean_size": 159.1}}}, {"quantity": "the energy of the whole removal from the bulk crystal, in eV", "methods_and_checks": ["A model of a step in thermal atomic layer etching. Materials and reagents are varied systematically, so this pair needn't be a known or workable etch. Each value is the energy of its equation's right side less the left, so a large positive one is a very unfavourable step. What isn't in square brackets is a gas. Each gas is the one written molecule, though some would condense or form dimers, as those of Al and Ga do strongly. Plane-wave PAW DFT, with no zero-point terms. Learned potentials proposed the structures, r²SCAN+rVV10 converged them, and any other method is a single point on those. RPBE has no dispersion term, so can put a state that dispersion binds, as it does a large adsorbed molecule, far too high. This sort missed our check against whether acetylacetone etches oxide powders continuously, a little or not at all, which tests only an order. Over 9 cases, the energy of an atom's whole removal from one flat face in r²SCAN+rVV10 put 7 of 20 like pairs (35%) in the measured order, where the mark was 75% and chance gives 50%. So these energies alone don't tell which oxides an acid etches. No other acid was tested. Split afterwards, 4 of 6 pairs of one valence were right, but only 3 of the other 14. The likely reason is that these energies lack the entropy of the gas that is used up, and so favour a metal that takes more ligands. With two or more ligands on the atom, one search alone can miss a far lower form. "], "members": [{"member": "In₂O₃", "note": "[In's share of the crystal] + 3 CH₃COOH → In(CH₃COO)₃ + 1.5 H₂O.", "r²SCAN+rVV10": 0.21, "HSE06-D3(BJ)": 0.34, "rev-vdW-DF2": 0.08, "RPBE": -0.43, "ωB97M-V": 0.27}, {"member": "Sc₂O₃", "note": "[Sc's share of the crystal] + 3 CH₃COOH → Sc(CH₃COO)₃ + 1.5 H₂O.", "r²SCAN+rVV10": 0.56, "HSE06-D3(BJ)": 0.81, "rev-vdW-DF2": 0.51, "RPBE": 0.01, "ωB97M-V": 0.62}, {"member": "Y₂O₃", "note": "[Y's share of the crystal] + 3 CH₃COOH → Y(CH₃COO)₃ + 1.5 H₂O.", "r²SCAN+rVV10": 0.38, "HSE06-D3(BJ)": 0.54, "rev-vdW-DF2": 0.34, "RPBE": -0.22, "ωB97M-V": 0.42}], "agreement": {"margin": 0.03, "all methods but RPBE": {"on_each_member's_sign": {"agree": 3, "disagree": 0}, "on_each_pair's_order": {"agree": 3, "disagree": 0}}, "all methods": {"on_each_member's_sign": {"agree": 0, "disagree": 2, "too_close_to_tell": 1}, "on_each_pair's_order": {"agree": 3, "disagree": 0}}, "HSE06-D3(BJ) against r²SCAN+rVV10": {"on_each_member's_sign": {"agree": 3, "disagree": 0}, "on_each_pair's_order": {"agree": 3, "disagree": 0}, "mean_difference": 0.18, "mean_absolute_difference_as_percent_of_the_mean_size": 47.0, "mean_absolute_difference_in_changes_between_members_as_percent_of_their_mean_size": 34.3}, "rev-vdW-DF2 against r²SCAN+rVV10": {"on_each_member's_sign": {"agree": 3, "disagree": 0}, "on_each_pair's_order": {"agree": 3, "disagree": 0}, "mean_difference": -0.0733, "mean_absolute_difference_as_percent_of_the_mean_size": 19.1, "mean_absolute_difference_in_changes_between_members_as_percent_of_their_mean_size": 25.7}, "ωB97M-V against r²SCAN+rVV10": {"on_each_member's_sign": {"agree": 3, "disagree": 0}, "on_each_pair's_order": {"agree": 3, "disagree": 0}, "mean_difference": 0.0533, "mean_absolute_difference_as_percent_of_the_mean_size": 13.9, "mean_absolute_difference_in_changes_between_members_as_percent_of_their_mean_size": 5.7}, "RPBE against r²SCAN+rVV10": {"on_each_member's_sign": {"agree": 0, "disagree": 2, "too_close_to_tell": 1}, "on_each_pair's_order": {"agree": 3, "disagree": 0}, "mean_difference": -0.597, "mean_absolute_difference_as_percent_of_the_mean_size": 155.7, "mean_absolute_difference_in_changes_between_members_as_percent_of_their_mean_size": 25.7}}}]}